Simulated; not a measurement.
{"formula": "NaAlOS", "space_group": "Pmc2_1", "property": "effective masses", "method": {"name": "r²SCAN without spin–orbit coupling or phonons, as the bare bands' conductivity masses, averaged over each edge's carriers at 300 K", "program": "The DFT code and BoltzTraP2 26.3.1", "known_error": "In our tests against HSE06 with spin–orbit coupling, r²SCAN's mean masses were 8% off for the electrons of 12 semiconductors and 13% off for the holes of nine, which were mostly too light."}, "notes": ["A carrier's mass is the harmonic mean over directions.", "The distance to the next band is the least at one k-point, among the states within 0.1 eV of the edge.", "Coordinates of k are in the reciprocal axes of the conventional cell.", "The remaining notes are on the crystal's structure and ground state.", "The gap in r²SCAN is typically 20 to 30% too narrow, by our tests."], "structure": {"cell": {"a": 3.635, "b": 7.071, "c": 5.508}, "sites": [["Na", "2a", 0, 0.2035, 0], ["Al", "2b", 0.5, 0.3845, 0.416], ["O", "2b", 0.5, 0.4138, 0.0988], ["S", "2a", 0, 0.2026, 0.5061]], "relaxed_in": "r²SCAN", "starting_structure": "a calculated one from the Open Quantum Materials Database"}, "values": {"electron_mass_mₑ": 0.36, "electron_masses_by_direction_mₑ": {"along a": 0.34, "along b": 0.37, "along c": 0.39}, "electron_density_of_states_mass_mₑ": 0.36, "effective_density_of_conduction_states_at_300_K_per_cm3": 5.3e+18, "conduction_bottom_at": "Γ", "distance_to_the_next_conduction_band_eV": 1.32, "hole_mass_mₑ": 1.9, "hole_masses_by_direction_mₑ": {"along a": 1.6, "along c": 1.9, "along b": 2.0}, "hole_density_of_states_mass_mₑ": 3.5, "effective_density_of_valence_states_at_300_K_per_cm3": 1.6e+20, "valence_top_at": "near k = (0.5, 0, 0.43)", "distance_to_the_next_valence_band_eV": 0.0}, "ground_state": {"method": "r²SCAN", "program": "dft", "energy_above_hull_meV_per_atom": 60, "magnetic_order": "none"}, "run_times": {"this_property": ["r²SCAN single point with band energies, 3 runs (8 atoms, 72 k-points): from 7 s (bands at 1 k-point) to 13 s (bands at 89 k-points) on 4 vCPUs (Intel Xeon), summing to 31 s.", "r²SCAN single point with band energies, 4 runs (8 atoms, 72 k-points): from 10 s (bands at 255 k-points) to 19 s (bands at 320 k-points) on 16 vCPUs, summing to 51 s.", "BoltzTraP2, band interpolation and Boltzmann transport (8 atoms, 3 bands, 649 irreducible k-points): 25 s on 4 vCPUs (AMD EPYC).", "Together these used 17 vCPU-minutes."]}}